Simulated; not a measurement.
{"formula": "C8H8O2", "space_group": "P2_1/c", "property": "point defect", "of": {"defect": "Cl on O's site", "site": ["O", "4e", 0.1147, 0.0512, 0.872]}, "method": {"name": "r²SCAN+rVV10 supercell at one k-point, searched from several starting structures in PBEsol, relaxed in VASP, given its energies by single points in our DFT code, corrected for its size, and set against HSE06's band edges", "program": "VASP 6.6.1 for the supercells' structures, with our DFT code for their energies, our DFT code for the band edges and the permittivity, and pydefect 0.10.1 for the correction", "known_error": "Twenty donors' levels were 0.15 eV from measured ones on average, but the seven deeper than 0.1 eV were 0.4 off and the worst 1.4; formation energies were 0.5 eV off for Schottky and Frenkel pairs, nearly all in halides, and a like calculation of neutral oxygen vacancies was 0.8 eV off. All those tests but the oxygen vacancies' had VASP's energies for the supercells, and not our DFT code's. The cells weren't relaxed again in our DFT code, which would usually change the energies only slightly. A capture's relaxation and emission peak are more sensitive to that."}, "notes": ["Charges from +1 to −1 were calculated, in a supercell of 144 atoms whose images lie 11.1 Å apart. There, at one mean-value k-point, away from Γ, VASP relaxed eleven defect structures with PBEsol, and then, with r²SCAN+rVV10, the best at each charge that the defect held. A relaxation stops, often at its first step in the second functional, once it is predicted to gain under 4 meV more in the first or 8 meV in the second, and that gain is counted. One that runs out of steps may have up to 50 meV left. The size correction (after Kumagai and Oba) uses a static permittivity of 2.7 to 4.7 by axis. Of two sites it is on the one that is lowest at a charge of +1, by 0.34 eV in PBEsol. Its other charges were started only there, and on another site its levels may differ.", "The remaining notes are on the crystal's structure and ground state.", "In a crystal of molecules, the gap in r²SCAN+rVV10 was typically 35 to 45% narrower than by G₀W₀ in our tests."], "caution": "Some of these results are doubtful; see the notes after them.", "structure": {"cell": {"a": 7.35, "b": 8.375, "c": 10.634, "beta": 93.59}, "sites": [["C", "4e", 0.1128, 0.1724, 0.3382], ["C", "4e", 0.1567, 0.0202, 0.3786], ["C", "4e", 0.1624, 0.1965, 0.9147], ["C", "4e", 0.2496, 0.5066, 0.996], ["C", "4e", 0.2574, 0.2208, 0.0315], ["C", "4e", 0.2855, 0.6715, 0.0369], ["C", "4e", 0.2988, 0.1256, 0.5715], ["C", "4e", 0.3763, 0.7026, 0.1647], ["H", "4e", 0.0399, 0.1925, 0.2479], ["H", "4e", 0.1162, 0.581, 0.8201], ["H", "4e", 0.1652, 0.5343, 0.4275], ["H", "4e", 0.2953, 0.1187, 0.0902], ["H", "4e", 0.2977, 0.6513, 0.2387], ["H", "4e", 0.3692, 0.1085, 0.6631], ["H", "4e", 0.3891, 0.6691, 0.6791], ["H", "4e", 0.5117, 0.6478, 0.1725], ["O", "4e", 0.1147, 0.0512, 0.872], ["O", "4e", 0.24, 0.7164, 0.4665]], "relaxed_in": "r²SCAN+rVV10", "starting_structure": "a measured one from the Crystallography Open Database"}, "values": {"host_band_gap_eV": 3.69, "stable_charges": [1, 0], "further_charges_may_be_stable": true, "transition_levels": [{"charges": "+1/0", "above_valence_band_eV": 2.09, "below_conduction_band_eV": 1.6}], "formation_energy_with_fermi_level_at_valence_band_top_eV": {"+1": -0.27, "0": 1.83, "-1": 6.37}, "formation_energy_with_fermi_level_in_mid_gap_eV": 1.58, "growth_for_these_energies": {"chemical_potentials_from_elements_at_0_K_eV": {"Cl": -1.5, "O": -2.56}, "in_equilibrium_with": ["the phases into which the crystal would decompose, in its place", "elemental C", "solid CH₄ from the Materials Project", "solid H₂O from the Materials Project", "solid (H₃O)Cl·3H₂O (structure by analogy)"]}, "unpaired_electrons": {"+1": 0, "0": 1}, "capture_of_a_carrier": {"charge_before": 0, "captures": "hole", "zero_phonon_line_eV": 2.09, "relaxation_energy_eV": 0.32, "mean_phonon_energy_meV": 124, "huang_rhys_factor": null, "classical_barrier_to_nonradiative_capture_eV": null, "emission_peak_if_radiative_eV": 1.77, "emission_width_at_300_K_eV": 0.47}}, "ground_state": {"method": "r²SCAN+rVV10", "program": "our DFT code", "energy_above_hull_meV_per_atom": 169, "magnetic_order": "none"}, "notes_on_the_results": {"notes": ["Aligned by the mean electrostatic potential, HSE06's valence-band top lies 0.36 eV below r²SCAN+rVV10's, and its conduction-band bottom 0.40 eV above r²SCAN+rVV10's, whose gap is 2.93 eV with the supercell's settings. Unless it is said below, a deep level stays put while those edges move, so its depth changes by that edge's shift.", "The formation energies and levels are from single points in our DFT code with r²SCAN+rVV10, at the same k-point, on the structures that VASP relaxed: the perfect cell's and the defect's at charges of +1, 0 and −1. The elements' energies are our DFT code's too, as the chemical potentials are. The structures, the spins, the orbitals that decide which states count and the relaxation that follows a capture are VASP's. So are r²SCAN's own gap and band edges above, and the energy by which the perfect crystal traps a carrier, which therefore compares only roughly with the energies here.", "At a charge of +1, it has 1 C at 1.72 Å, where O had 1 H at 0.99 Å and 1 C at 1.34 Å (of which 1 H is now 2.40 Å away), and one H atom has moved 1.4 Å away from the defect's site. At a charge of 0, with one unpaired electron, it has 1 C at 1.71 Å, where O had 1 H at 0.99 Å and 1 C at 1.34 Å (of which 1 H is now 2.45 Å away), and one H atom has moved 1.3 Å away from the defect's site.", "By these energies the crystal can't form from H₂ and O₂ at 1000 K and 1 bar (−0.71 eV for H and −1.10 eV for O), so, of the growths that its competing phases allow, the one that needs the least of those gases is taken, whether or not it is the best. These energies put the crystal 169 meV per atom above its competing phases of other formulas, so it is taken as level with them, which narrows the chemical potentials' range or fixes them.", "At a charge of 0 the defect can capture a hole from the valence-band top, which frees 2.09 eV. The atoms then move, by 2.2 amu^½ Å in mass-weighted distance, and give 0.32 eV to phonons, so the emission peaks at 1.77 eV. Of that relaxation, 0.07 eV is the correction for the cell's size, mostly for the ions' polarisation beyond it. The motion and its forces are only those within the cell. By the forces that set off that motion, the phonons' mean energy is 124 meV. That makes the band 0.47 eV wide at half its height in the cold, and 0.47 eV at 300 K. The classical barrier to capture and the Huang–Rhys factor are too sensitive to the small forces that were left on the initial structure to be given. Any error in HSE06's gap passes into these energies. Stiff modes rule the phonons' mean energy, and far softer ones the atoms' motion, so a Huang–Rhys factor made from that energy couldn't be trusted. The hole is taken from its band's edge, though by this method it first traps itself in this crystal, by perhaps 0.26 eV, which would lower the zero-phonon line by as much. In our tests in GaN, this method's emission peaks were 0.15 to 0.9 eV too low.", "At a charge of −1 at least one starting structure didn't settle, or rearranged the whole cell, and is left out. At a charge of −1 the extra electrons spread widely from each of the search's usual starting structures that settled in PBEsol, whose conduction band lies too low. So three distorted starting structures were relaxed again at a k-point where that band lies 0.11 eV higher. None gave a settled structure with those electrons localised in the gap. A DX centre isn't ruled out.", "With the Fermi level less than 0.27 eV above the valence-band top its energy is below zero, so it would form until it had pushed the Fermi level back. No growth is in equilibrium with so unstable a crystal. Its own atoms' chemical potentials are on average 0.17 eV higher than those that are used, and one element's may be many times that, which would shift the formation energies, but not the levels. The supercell's shape and volume were held, and the strain around this Cl reaches its images, so the formation energies may be too high or too low.", "At a charge of −1, where it isn't stable, the last carriers may be the band's own, which only so small a cell holds near the defect. Only the nearest neighbours are listed, so longer bonds may be left out. HSE06 often makes so wide a gap too narrow, by a few tenths of an eV or, in the widest, by over 2 eV, so levels may lie further from one edge or both than is given, and one just inside the true gap may be missed. The edges' error also passes into the formation energies of charged states, and of those with a shallow or localised carrier.", "The remaining notes are on the crystal's structure and ground state.", "Its volume ends 5% smaller than in the measured structure from which it began. The calculation leaves out thermal and zero-point expansion."]}, "run_times": {"this_property": ["Our DFT code, r²SCAN single point, 2 runs (72 atoms): 7 s (18 k-points) and 13 s (60 k-points) on 16 vCPUs (AMD EPYC).", "Our DFT code, r²SCAN single point with band energies, 3 runs (72 atoms): from 7 s (36 k-points, bands at 4 k-points) to 21 s (18 k-points, bands at 68 k-points) on 16 vCPUs (AMD EPYC), summing to 36 s.", "Our DFT code, HSE06 single point (72 atoms, 18 k-points): 1.9 min on 32 vCPUs (AMD EPYC).", "Our DFT code, r²SCAN DFPT Γ-point phonons, permittivity and Born charges with their ground state (72 atoms, 24 k-points, further k-points of its own for the field's response): 3.5 min on 16 vCPUs (AMD EPYC).", "pydefect, finite-size charge corrections, 14 runs: 2 to 3 s each on 4 vCPUs (AMD EPYC), summing to 33 s.", "Our DFT code, r²SCAN+rVV10 single point, 4 runs (144 atoms, 1 k-point): from 62 s (charged cell) to 2.2 min (spin-polarised) on 4 vCPUs (Intel Xeon), summing to 5.6 min.", "Our DFT code, r²SCAN+rVV10 single point with band energies (72 atoms, 36 k-points, bands at 4 k-points): 1.8 min on 4 vCPUs (Intel Xeon).", "Its runs, timed or not, include those on the perfect crystal, and any on an element, but not those behind its hull of competing phases."]}}